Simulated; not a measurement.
{"formula": "MnS2O6F2", "space_group": "P-3", "property": "altermagnetism and spin splitting", "method": {"name": "r²SCAN+U+rVV10 (U = 1.7 eV on Mn)", "program": "dft", "known_error": "Its classing of a given order agreed with a second analysis for all 137 antiferromagnets in our tests, so it is as sure as the calculated order and structure."}, "notes": ["These values belong to the calculated collinear order, which may well not be the real one, and another order would have others.", "The remaining notes are on the crystal's structure and ground state.", "In our tests on oxides of divalent Mn or Ni, the gap in r²SCAN with a U was mostly too narrow, by up to 1.8 eV.", "r²SCAN+U+rVV10 can choose the wrong magnetic order, or give one to a crystal that really has none."], "values": {"is_altermagnet": false, "largest_spin_moment_within_a_sphere_μB": 4.29}, "structure": {"cell": {"a": 5.104, "c": 6.683}, "sites": [["Mn", "1a", 0, 0, 0], ["S", "2d", "1/3", "2/3", 0.2391], ["O", "6g", 0.0769, 0.3755, 0.188], ["F", "2d", "1/3", "2/3", 0.4723]], "relaxed_in": "r²SCAN+U+rVV10 (U = 1.7 eV on Mn)", "starting_structure": "a guess, made by putting other elements into another crystal's structure, and relaxing or resizing it with learned potentials"}, "ground_state": {"method": "r²SCAN+U+rVV10", "program": "dft", "energy_above_hull_meV_per_atom": 0, "magnetic_order": "antiferromagnetic"}, "notes_on_the_results": {"notes": ["In the calculated order, spins are opposed in 2/3 of the Mn–Mn pairs at 5.10 Å and in all at 6.68 Å. The real crystal's pattern can be another.", "It isn't an altermagnet, since a translation takes one spin's atoms to the other's, which makes the two spins' bands the same at every k-point. None of the orders that were searched is one."]}}